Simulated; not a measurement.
{"formula": "C18H10F2N2O4", "space_group": "P-1", "property": "spin–orbit splittings at the band edges", "method": {"name": "r²SCAN with spin–orbit coupling", "program": "dft", "known_error": "In our tests on 11 semiconductors with no atom heavier than tellurium, r²SCAN's split-off energies were typically 5% under the measured ones (in Carrier and Wei, arXiv:cond-mat/0403409), while its gaps are usually too narrow, and its spin splittings have had only one test against measurement (Sakano et al., arXiv:1205.3005)."}, "notes": ["The bands, and so the gap, were made self-consistent with spin–orbit coupling, with no atom moved.", "The crystal has an inversion, which with time reversal keeps every level twofold, so no band's spins are split.", "Coordinates of k are in the reciprocal axes of the conventional cell."], "caution": "The crystal's structure or ground state is in some doubt; see the notes after the results.", "values": {"r²SCAN_gap_without_the_coupling_eV": 1.31, "r²SCAN_gap_with_the_coupling_eV": 1.31, "valence_top_at": "near k = (−0.5, 0.08, 0.5)", "conduction_bottom_at": "zone-boundary point k = (0, 0, 0.5)", "valence_spin_splitting_meV": 0, "valence_spin_splitting_coefficient_α_eV_Å": 0, "conduction_spin_splitting_meV": 0, "conduction_spin_splitting_coefficient_α_eV_Å": 0}, "structure": {"cell": {"a": 3.846, "b": 8.81, "c": 11.111, "alpha": 103.88, "beta": 95.15, "gamma": 97.5}, "sites": [["C", "2i", 0.0227, 0.2274, 0.4809], ["C", "2i", 0.0058, 0.8467, 0.9166], ["C", "2i", 0.0376, 0.8164, 0.4119], ["C", "2i", 0.1384, 0.2744, 0.706], ["C", "2i", 0.1905, 0.0331, 0.124], ["C", "2i", 0.1818, 0.8842, 0.034], ["C", "2i", 0.2662, 0.3656, 0.4876], ["C", "2i", 0.3702, 0.4096, 0.7165], ["C", "2i", 0.4404, 0.4592, 0.6077], ["H", "2i", 0.141, 0.3123, 0.2486], ["H", "2i", 0.0849, 0.2358, 0.7886], ["H", "2i", 0.112, 0.8403, 0.6098], ["H", "2i", 0.2242, 0.9212, 0.4153], ["H", "2i", 0.4962, 0.5198, 0.1938], ["O", "2i", 0.0079, 0.7105, 0.8386], ["O", "2i", 0.3491, 0.0654, 0.23], ["N", "2i", 0.3309, 0.409, 0.3833], ["F", "2i", 0.3619, 0.7793, 0.0713]], "relaxed_in": "r²SCAN+rVV10", "starting_structure": "a measured one from the Crystallography Open Database"}, "ground_state": {"method": "r²SCAN+rVV10", "program": "dft", "energy_above_hull_meV_per_atom": 326, "magnetic_order": "none"}, "notes_on_the_results": {"notes": ["Without the coupling, neither edge is a threefold level that lies clear of the other bands, so no split-off energy is given.", "The remaining notes are on the crystal's structure and ground state.", "Its volume ends 9% smaller than in the measured structure from which it began. The calculation leaves out thermal and zero-point expansion.", "In our tests on crystals of molecules, so narrow a gap in r²SCAN+rVV10 was typically 25 to 40% narrower than HSE06's, which may itself be too narrow."]}, "run_times": {"this_property": ["r²SCAN single point, 2 runs (36 atoms): 4 s (32 k-points) and 14 s (120 k-points) on 16 vCPUs (AMD EPYC).", "r²SCAN single point with band energies, 2 runs (36 atoms, 32 k-points): 16 s (bands at 130 k-points) and 16 s (bands at 66 k-points) on 16 vCPUs (AMD EPYC).", "r²SCAN+SOC single point with band energies (36 atoms, 32 k-points, with a search for the band edges over many further k-points): 25 s on 16 vCPUs (AMD EPYC).", "Together these used 20 vCPU-minutes."]}}